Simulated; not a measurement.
{"formula": "Li3ErAs2", "space_group": "P-3m1", "property": "Bader charges", "method": {"name": "r²SCAN, with Bader's analysis of the density", "program": "our DFT code", "known_error": "In our tests on ten compounds of lanthanides with 4f in the core, our DFT code's charge on the lanthanide was 0.03 to 0.08 e higher than VASP's, and no other element's differed by more."}, "notes": ["A Bader charge is not an oxidation state: in a salt it's usually smaller, and in an alloy it also counts how the atoms share the space.", "Our own script averages the atoms' charges, and gives any maximum of the density on a bond between two like atoms of a non-metal or metalloid to those atoms.", "The remaining notes are on the crystal's structure and ground state.", "Er is calculated as trivalent, with its 4f electrons held in the core, so their moment and levels are left out. Its PAW file is pslibrary's, regenerated with an added f projector that was set by agreement with VASP."], "caution": "The crystal's structure or ground state is in some doubt; see the notes after the results.", "values": {"mean_charges_e": {"Li": 0.85, "Er": 1.76, "As": -2.16}, "mean_basin_volumes_Å3": {"Li": 3.5, "Er": 16.4, "As": 37.8}}, "structure": {"cell": {"a": 4.197, "c": 6.725}, "sites": [["Li", "1a", 0, 0, 0], ["Li", "2d", "1/3", "2/3", 0.1481], ["Er", "1b", 0, 0, 0.5], ["As", "2d", "1/3", "2/3", 0.7484]], "relaxed_in": "r²SCAN", "starting_structure": "a calculated one, made by putting other elements into a structure from the Materials Project or the Crystallography Open Database and relaxing it with the learned potential PET-OMat"}, "ground_state": {"method": "r²SCAN", "program": "our DFT code", "energy_above_hull_meV_per_atom": 0, "magnetic_order_without_4f_moments": "none"}, "notes_on_the_results": {"notes": ["The remaining notes are on the crystal's structure and ground state.", "In r²SCAN, a gap as narrow as this crystal's is often half the real one, or less."]}, "run_times": {"this_property": ["Our DFT code, r²SCAN single point with Bader charges (6 atoms, 450 k-points): 10 s on 4 vCPUs (Intel Xeon)."]}}